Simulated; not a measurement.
{"material": "amorphous SiO₂/largely crystalline HfO₂ with an oxide layer of 50% Ca and 50% Zr", "family": "dipole layers between amorphous silica and largely crystalline hafnia", "design": {"dopant": "Zr", "codopant": "Ca", "share": 50}, "added_cations_1e14_per_cm2": {"Ca": 3.63, "Zr": 3.63}, "method": "Learned potentials made this structure. NEP89 quenched the two films, and PET-MAD relaxed them, and then, with every mass set to 25 u, melted the middle of the stack at 5000 K, held it at 3200 K for 4.5 ps, cooled it to 1400 K in 9 ps and then to 100 K, and relaxed it. r²SCAN at 500 eV (PAW, Γ point, dipole correction) then relaxed it for up to 12 steps, towards 0.12 eV/Å. Atoms tagged 0 stayed where the potentials put them, and those tagged 2 moved as one body. The undoped stacks' and crystalline oxides' values were calculated beforehand in the DFT code, with the same PAW files. A threshold shift is the vacuum step of a blank, which is the same stack with a layer of HfO₂, less this stack's.", "check_against_measurements": "This method missed its check: for six elements, differences between mean shifts were 0.32 V off, where 0.25 was allowed and predicting no change gives 0.44. That supports a large change's direction, and not its size. The other quantities are unchecked. No measured shift was compared for Ca. No measured shift was compared for Zr.", "limits": "There is no silicon channel, gate metal or fixed charge, and the layer was put at the interface by hand. The potentials have no explicit long-range electrostatics. PET-MAD's energies favour large dipoles more than r²SCAN's do, so it probably exaggerates differences between layers. The slab's free faces can set its gap. The melt's height is fixed by an assumed volume for each oxide, which the added thickness mostly repeats.", "note": "This is one small glass. Its step scatters from glass to glass by 0.6 to 1.2 V, depending on the layer, so only the mean of many is a prediction. A state's shares are as the DFT code divides it among the atoms, and another division would give other shares.", "zero_of_the_shifts": "The blank only adds HfO₂ to HfO₂, which should shift nothing, yet its vacuum step lies 0.26 ± 0.05 V from that of the stack with no layer, for an unknown cause. So the zero of these shifts is unsure by about that much, and those from the blank were mostly more negative than the measured ones.", "threshold_shift_of_all_cells_V": {"mean": -0.482, "standard_error": 0.075, "cells": 127, "mean_from_the_stack_with_no_layer": -0.213}, "r2SCAN": {"vacuum_step_hafnia_less_silica_eV": -0.554, "slab_gap_eV": 4.027, "highest_filled_state_shares": {"Si": 0.0, "O": 0.95, "Hf": 0.04, "Ca": 0.0, "Zr": 0.0}, "lowest_empty_state_shares": {"Si": 0.01, "O": 0.35, "Hf": 0.09, "Ca": 0.02, "Zr": 0.53}, "threshold_shift_V": -1.046, "largest_force_left_eV_per_angstrom": 0.051, "dopants": {"Ca": {"effective_coordination_number": 4.9, "oxygen_bond_angstrom": 2.335, "share_of_its_oxygens_on_Si": 0.56, "share_of_its_oxygens_on_Hf": 0.44}, "Zr": {"effective_coordination_number": 4.5, "oxygen_bond_angstrom": 2.017, "share_of_its_oxygens_on_Si": 0.33, "share_of_its_oxygens_on_Hf": 0.33}}, "Si_O_Si_bridges": 42, "oxygens_on_one_Si": 12, "O_O_bonds": 0}, "structure_from_the_learned_potentials": {"cell_angstrom": [10.5, 10.5, 29.0], "elements": "Si Si Si Si O Si O O O O O O O O Si O Si O O O O Si Si O Si O Si Si O Si O Si O O Si O O Si Si O Si O O O Si O Si O O O O O O O O Si O O O Si O O O O O O Si O O O Si O O O O Hf Hf Hf O O Hf O Hf O Hf O O Hf O O Hf Hf O O Hf Hf O O Hf Hf O O O O Hf O O Hf O Hf O O Hf O O O O O O O Hf O O O O Hf Hf O O O O O Hf Hf O O O O O O O O Hf Hf O Ca Zr O O O O O Zr O Ca Zr Zr O O O Ca O O Ca", "tags": "10110101010010101001100110010000001010010001110011011111001011010101111012222222211112211112212111111122111221212121221211121121221112221212222211111111111111111111", "positions_angstrom": [[6.182, 0.781, 13.112], [0.029, 0.477, 6.292], [4.286, 1.265, 11.092], [2.005, 2.396, 9.908], [0.359, 4.674, 5.653], [9.582, 2.653, 10.979], [9.82, 3.483, 7.675], [9.377, 1.216, 11.64], [0.684, 6.24, 7.863], [4.682, 1.176, 12.64], [0.181, 1.954, 5.641], [3.672, 9.9, 7.944], [0.052, 7.655, 9.877], [10.15, 7.222, 5.664], [4.414, 3.849, 9.576], [7.643, 7.976, 5.742], [10.286, 6.208, 9.258], [6.54, 6.491, 7.54], [8.519, 3.264, 5.372], [8.54, 7.419, 15.302], [1.106, 8.454, 12.122], [5.299, 6.483, 8.552], [2.772, 0.63, 7.343], [2.703, 3.435, 17.954], [8.388, 10.407, 11.385], [7.267, 3.893, 7.594], [9.726, 9.904, 8.813], [8.865, 0.756, 16.526], [4.418, 3.445, 8.044], [9.18, 8.419, 6.169], [9.658, 9.838, 5.493], [4.358, 3.107, 6.473], [4.987, 6.878, 5.461], [2.139, 1.494, 8.571], [10.0, 5.227, 12.262], [1.559, 10.446, 6.501], [6.113, 9.91, 13.968], [0.732, 6.16, 6.233], [6.57, 6.749, 5.952], [5.119, 7.972, 9.222], [3.713, 6.039, 6.124], [9.44, 8.628, 7.788], [3.912, 6.239, 7.728], [4.583, 10.367, 10.314], [4.016, 9.172, 9.369], [8.741, 5.984, 13.001], [8.556, 4.02, 8.549], [9.779, 0.637, 7.737], [5.014, 2.596, 10.436], [8.187, 4.846, 15.364], [2.232, 6.563, 5.731], [0.482, 2.713, 10.222], [5.243, 5.268, 9.685], [8.754, 9.247, 12.369], [8.453, 3.171, 9.93], [7.887, 6.164, 14.422], [7.074, 5.351, 5.301], [8.817, 5.601, 8.872], [9.577, 3.628, 12.32], [9.993, 3.36, 6.064], [10.478, 5.4, 10.714], [2.678, 1.514, 11.089], [3.708, 4.437, 5.776], [0.549, 10.013, 9.774], [3.584, 1.677, 6.384], [0.757, 5.492, 13.225], [7.146, 3.866, 5.97], [2.805, 3.838, 9.911], [2.666, 8.502, 9.998], [8.447, 10.067, 9.788], [1.138, 8.678, 10.517], [5.812, 2.971, 5.74], [9.196, 3.285, 18.641], [0.785, 6.651, 23.646], [7.788, 6.651, 23.639], [4.288, 0.032, 22.168], [6.037, 2.697, 23.269], [7.787, 0.034, 22.17], [6.037, 4.167, 21.876], [9.54, 6.696, 21.683], [9.536, 2.696, 23.275], [7.791, 0.698, 19.956], [4.251, 9.537, 18.289], [1.528, 6.028, 17.593], [0.61, 4.198, 18.205], [6.038, 6.695, 21.683], [9.538, 4.168, 21.885], [4.557, 4.207, 18.405], [2.502, 8.379, 17.934], [4.366, 5.476, 20.051], [7.854, 8.161, 17.268], [7.788, 5.282, 22.166], [7.783, 3.844, 23.696], [9.868, 8.278, 17.633], [0.788, 5.284, 22.171], [7.75, 4.305, 17.531], [4.272, 2.746, 19.835], [3.952, 1.881, 15.352], [2.56, 6.814, 19.48], [2.584, 1.725, 19.525], [0.824, 5.453, 19.999], [6.37, 6.554, 14.139], [2.534, 1.448, 21.686], [2.536, 9.42, 21.885], [9.604, 1.609, 19.614], [0.875, 2.727, 19.653], [4.228, 8.042, 19.747], [0.785, 0.034, 22.172], [6.039, 1.444, 21.686], [6.12, 6.988, 19.512], [2.534, 6.698, 21.688], [9.72, 0.732, 15.161], [4.287, 5.283, 22.167], [5.413, 0.812, 17.748], [4.289, 6.649, 23.641], [4.045, 6.089, 17.764], [9.536, 9.419, 21.88], [4.288, 3.842, 23.694], [4.326, 0.208, 20.009], [6.038, 9.416, 21.879], [5.976, 1.561, 19.581], [6.832, 6.156, 17.712], [7.796, 5.646, 20.109], [0.787, 1.402, 23.646], [5.629, 3.781, 16.647], [9.56, 6.789, 19.574], [2.537, 2.696, 23.272], [6.507, 3.396, 18.922], [7.786, 9.093, 23.696], [0.784, 9.094, 23.697], [2.469, 0.333, 18.086], [7.978, 8.047, 19.366], [0.818, 9.492, 18.429], [2.536, 7.947, 23.273], [4.288, 9.091, 23.695], [0.787, 3.844, 23.699], [0.699, 0.227, 20.044], [7.787, 1.402, 23.645], [5.997, 8.573, 18.057], [4.286, 1.4, 23.64], [2.537, 4.169, 21.882], [9.537, 1.447, 21.689], [6.038, 7.945, 23.269], [9.536, 7.946, 23.269], [3.835, 7.866, 12.908], [9.907, 9.191, 14.14], [2.064, 7.075, 13.355], [9.883, 0.577, 17.833], [7.825, 10.011, 16.546], [9.419, 5.6, 17.896], [6.937, 0.57, 11.704], [8.007, 2.177, 16.587], [5.698, 1.891, 15.963], [3.02, 5.774, 14.776], [2.56, 3.535, 15.536], [2.954, 6.975, 16.363], [5.226, 8.187, 14.185], [4.303, 8.454, 15.927], [6.796, 1.895, 14.114], [1.302, 7.829, 15.009], [10.407, 6.09, 15.889], [0.407, 3.828, 16.229], [0.824, 8.012, 19.804], [8.983, 2.795, 14.501]]}, "structure_after_r2SCAN": {"cell_angstrom": [10.5, 10.5, 29.0], "elements": "Si Si Si Si O Si O O O O O O O O Si O Si O O O O Si Si O Si O Si Si O Si O Si O O Si O O Si Si O Si O O O Si O Si O O O O O O O O Si O O O Si O O O O O O Si O O O Si O O O O Hf Hf Hf O O Hf O Hf O Hf O O Hf O O Hf Hf O O Hf Hf O O Hf Hf O O O O Hf O O Hf O Hf O O Hf O O O O O O O Hf O O O O Hf Hf O O O O O Hf Hf O O O O O O O O Hf Hf O Ca Zr O O O O O Zr O Ca Zr Zr O O O Ca O O Ca", "tags": "10110101010010101001100110010000001010010001110011011111001011010101111012222222211112211112212111111122111221212121221211121121221112221212222211111111111111111111", "positions_angstrom": [[6.314, 0.899, 13.059], [0.029, 0.477, 6.292], [4.313, 1.259, 11.091], [2.026, 2.377, 9.914], [0.359, 4.674, 5.653], [9.615, 2.637, 10.945], [9.82, 3.483, 7.675], [9.334, 1.243, 11.676], [0.684, 6.24, 7.863], [4.789, 1.254, 12.621], [0.181, 1.954, 5.641], [3.672, 9.9, 7.944], [-0.0, 7.623, 9.93], [10.15, 7.222, 5.664], [4.419, 3.843, 9.573], [7.643, 7.976, 5.742], [10.303, 6.192, 9.237], [6.54, 6.491, 7.54], [8.519, 3.264, 5.372], [9.158, 7.277, 15.166], [1.292, 8.408, 12.088], [5.299, 6.483, 8.552], [2.772, 0.63, 7.343], [3.379, 3.31, 17.772], [8.429, 10.373, 11.407], [7.267, 3.893, 7.594], [9.726, 9.904, 8.813], [9.582, 0.621, 16.31], [4.418, 3.445, 8.044], [9.18, 8.419, 6.169], [9.658, 9.838, 5.493], [4.358, 3.107, 6.473], [4.987, 6.878, 5.461], [2.139, 1.494, 8.571], [10.334, 5.206, 12.129], [1.559, 10.446, 6.501], [6.312, 10.184, 14.138], [0.732, 6.16, 6.233], [6.57, 6.749, 5.952], [5.137, 7.976, 9.209], [3.713, 6.039, 6.124], [9.44, 8.628, 7.788], [3.912, 6.239, 7.728], [4.528, 10.332, 10.343], [4.01, 9.152, 9.357], [9.103, 6.022, 12.808], [8.556, 4.02, 8.549], [9.779, 0.637, 7.737], [5.031, 2.572, 10.391], [8.758, 4.733, 15.148], [2.232, 6.563, 5.731], [0.477, 2.586, 10.136], [5.238, 5.267, 9.685], [8.84, 9.238, 12.405], [8.462, 3.177, 9.935], [8.384, 6.093, 14.307], [7.074, 5.351, 5.301], [8.817, 5.601, 8.872], [9.835, 3.633, 12.234], [9.993, 3.36, 6.064], [10.704, 5.288, 10.546], [2.704, 1.53, 11.121], [3.708, 4.437, 5.776], [0.572, 9.964, 9.755], [3.584, 1.677, 6.384], [1.133, 5.478, 13.022], [7.146, 3.866, 5.97], [2.812, 3.828, 9.923], [2.664, 8.408, 9.899], [8.479, 10.056, 9.808], [1.162, 8.62, 10.49], [5.812, 2.971, 5.74], [9.909, 3.108, 18.428], [1.548, 6.503, 23.446], [8.552, 6.503, 23.439], [5.051, -0.116, 21.969], [6.8, 2.549, 23.069], [8.551, -0.114, 21.97], [6.801, 4.019, 21.676], [10.303, 6.548, 21.484], [10.3, 2.548, 23.076], [8.537, 0.55, 19.755], [4.967, 9.37, 18.111], [2.139, 5.907, 17.356], [1.302, 4.044, 18.013], [6.802, 6.547, 21.484], [10.302, 4.02, 21.685], [5.256, 4.06, 18.208], [3.214, 8.214, 17.738], [5.137, 5.336, 19.839], [8.562, 8.019, 17.108], [8.551, 5.134, 21.966], [8.547, 3.696, 23.496], [10.563, 8.129, 17.513], [1.551, 5.136, 21.972], [8.431, 4.145, 17.386], [4.995, 2.584, 19.615], [4.551, 1.71, 15.32], [3.285, 6.658, 19.276], [3.3, 1.579, 19.327], [1.567, 5.305, 19.786], [6.875, 6.588, 14.109], [3.298, 1.3, 21.487], [3.3, 9.272, 21.685], [10.345, 1.446, 19.41], [1.59, 2.577, 19.465], [4.948, 7.884, 19.549], [1.549, -0.114, 21.972], [6.803, 1.296, 21.486], [6.858, 6.842, 19.352], [3.297, 6.55, 21.488], [10.366, 0.659, 14.904], [5.051, 5.135, 21.968], [6.163, 0.606, 17.58], [5.052, 6.501, 23.442], [4.632, 5.896, 17.537], [10.3, 9.271, 21.68], [5.052, 3.694, 23.495], [5.075, 0.052, 19.823], [6.802, 9.268, 21.68], [6.712, 1.4, 19.394], [7.464, 5.961, 17.582], [8.569, 5.479, 19.91], [1.55, 1.254, 23.447], [6.322, 3.606, 16.492], [10.294, 6.648, 19.374], [3.301, 2.548, 23.072], [7.229, 3.233, 18.759], [8.549, 8.945, 23.497], [1.548, 8.946, 23.497], [3.209, 0.176, 17.902], [8.686, 7.891, 19.206], [1.549, 9.326, 18.236], [3.3, 7.799, 23.073], [5.051, 8.943, 23.496], [1.551, 3.696, 23.499], [1.44, 0.076, 19.836], [8.551, 1.254, 23.446], [6.719, 8.418, 17.855], [5.05, 1.252, 23.441], [3.301, 4.021, 21.683], [10.3, 1.299, 21.49], [6.801, 7.797, 23.069], [10.3, 7.798, 23.07], [4.298, 7.888, 12.805], [10.341, 9.084, 13.963], [2.542, 7.016, 13.194], [10.617, 0.442, 17.597], [8.605, 9.822, 16.289], [10.083, 5.458, 17.694], [6.923, 0.416, 11.644], [8.646, 1.99, 16.375], [6.324, 1.701, 15.826], [3.446, 5.64, 14.525], [3.158, 3.345, 15.328], [3.553, 6.807, 16.156], [5.77, 8.259, 14.01], [4.916, 8.303, 15.747], [7.14, 2.043, 13.841], [1.868, 7.743, 14.854], [11.024, 5.88, 15.655], [1.059, 3.677, 16.05], [1.575, 7.87, 19.626], [9.397, 2.626, 14.267]]}, "run_times": ["melt and quench of 2 cells with the learned potential PET-MAD, 64 runs (164 atoms): 1,963 to 5,732 s each on 4 vCPUs (AMD EPYC, Intel Xeon).", "r²SCAN relaxation, 127 runs (164 atoms): 104 to 916 s each on 16 vCPUs (AMD EPYC, Intel Xeon).", "HSE06 single point, 4 runs (164 atoms): 477 to 692 s each on 16 vCPUs (AMD EPYC, Intel Xeon)."]}